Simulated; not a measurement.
{"what": "The passage of one K atom through monolayer 1H-TaS₂ with no defect.", "series": ["Metals through monolayer 1H-TaS₂ with no defect (the metal changes)", "K through openings in monolayer 1H-TaS₂ (the opening changes)", "K through sheets with no defect (the sheet changes)"], "method": "Plane-wave PAW DFT in our DFT code, with a smooth cutoff about 330 eV, Gaussian smearing of 0.1 eV, a dipole correction and a search for lower electronic states at each minimum and top. Structures, and every value that names no other method, are from rev-vdW-DF2 on a shifted 2×2 k-mesh, at its own lattice constant. The values of r²SCAN+rVV10, RPBE are single points at those structures, and not their own minima or saddles. RPBE has no dispersion. In our tests r²SCAN+rVV10 made cells of this sheet magnetic with no guest, which is probably false and makes that method's values noisy. Each value under energies includes the change that rev-vdW-DF2 gave on a shifted 4×4 k-mesh. The periodic cell is neutral, with one guest, and the sheet free-standing, with no substrate, metal film or field. Energies are static, with no zero-point or thermal terms, and with collinear spin and no spin–orbit coupling.", "search": "The learned potential PET-MAD-S 1.6 proposed the structures: it dropped the atom on up to ten spots of each face (or of one, where they're alike) and put it at 16 random places in the sheet, all within 2.5 Å of the cell's middle, and relaxed 5 ways through, of which 2 had their minima relaxed in DFT. The minima and tops given here were then relaxed in rev-vdW-DF2, with every atom free and the cell fixed, the tops by a climbing elastic band. The atom was also dropped on any of the usual sites that those lacked in rev-vdW-DF2 itself. The path is the lowest over all those hops, which may be joined through copies by symmetry. Hops that looked far lower than the highest weren't climbed. No path was tried on which the atom stays behind in place of one of the sheet's, so a lower route may exist.", "lab_check": "The barriers are unchecked, as we found no measured one for a metal's passage through a known opening. Against related measurements, mostly on supported sheets or bulk crystals, r²SCAN+rVV10 missed two of our marks. Taking a top under the free atom's energy plus 0.3 eV as passable, it gave 4 of 5 reported outcomes (3 of them inferred with DFT's help), but not the only one that was blocked, Au at bilayer silica. For K on graphene it gave a binding 46% (0.46 eV) stronger, and a height just over 7% lower, than those on graphite, against marks of 25% and 7%. It met our marks on 6 bond lengths in graphene's holes (1.2% off on average; 4 are EXAFS fits of N-doped carbon powders) and on adatoms' sites and magnetism (5 of 6 right, but not Co's site).", "known_errors": "The search can miss a lower path or minimum. A second one, with other random starts and twice the effort, moved 5 of 58 random cases' barriers by over 0.1 eV: one down by 0.4 eV (53%), and four up by 8 to 14%. Another learned potential led DFT to a barrier over 0.1 eV lower in 2 of 27 (by 4 to 5%), and to such a deeper minimum in 1 of 28 (by 7% of its binding). Cells about twice as large moved 10 barriers by 0.05 eV on average (1.5% of their mean, but 45% of the smallest), and their binding energies by up to 7%, though the cases that depend most on the k-mesh weren't among them. In 4 cases VASP, on the same structures, differed by up to 0.02 eV in the barrier (at most 8%) and up to 0.13 eV in the binding energy (29% of that one).", "definitions": "A minimum counts if the guest has pulled none of the sheet's atoms from its place, or else only where no other was found. A landing is the lowest such one that an atom dropped from that side relaxed into, which can lie within the sheet, or at which the proposed paths stopped at over 2.1 Å from the middle on that side, if the way from there has the same top. A barrier is the path's top over that landing, so it leaves out the energy to get away again afterwards. The binding energy is the free atom's and the empty sheet's, less that of the deepest minimum that counts, which needn't lie on the path. A height is over the sheet's middle plane, as that lies about the atom. The solid metal is bcc K.", "empty_sheet": {"cell": "Ta16S32", "unstrained_lattice_constant_A": 3.325, "faces_are_alike": true, "widest_straight_channel_radius_to_the_nuclei_A": 1.92, "cell_moment_muB": {"rev-vdW-DF2": 0.0, "r²SCAN+rVV10": 0.02, "RPBE": 0.05}, "work_function_of_the_upper_face_eV": 6.12}, "free_atom_moment_muB": {"rev-vdW-DF2": 1.0, "r²SCAN+rVV10": 1.0, "RPBE": 1.0}, "energies": {"barrier_from_above_eV": {"rev-vdW-DF2": 8.02, "r²SCAN+rVV10": 8.51, "RPBE": 8.18}, "binding_energy_eV": {"rev-vdW-DF2": 3.41, "r²SCAN+rVV10": 3.51, "RPBE": 3.0}, "top_over_the_free_atom_eV": {"rev-vdW-DF2": 4.62, "r²SCAN+rVV10": 5.0, "RPBE": 5.19}, "deepest_minimum_over_the_solid_metal_eV": {"rev-vdW-DF2": -2.57}, "top_over_the_solid_metal_eV": {"rev-vdW-DF2": 5.45}}, "agreement": {"barrier_from_above": "The 3 functionals span 0.49 eV (6% of rev-vdW-DF2's value), and agree on the sign.", "binding_energy": "The 3 functionals span 0.51 eV (15% of rev-vdW-DF2's value), and agree on the sign.", "top_over_the_free_atom": "The 3 functionals span 0.57 eV (12% of rev-vdW-DF2's value), and agree on the sign."}, "rates": {"about": "log₁₀ of the passages a second of an atom at the upper landing, by Arrhenius's law with an assumed, and not calculated, attempt frequency of 10¹³ per second. It leaves out getting away on the far side, and the atom's leaving by easier ways.", "at_100_C": {"rev-vdW-DF2": -95.3, "r²SCAN+rVV10": -101.9, "RPBE": -97.5, "spread_in_decades": 6.6}, "at_400_C": {"rev-vdW-DF2": -47.0, "r²SCAN+rVV10": -50.7, "RPBE": -48.2, "spread_in_decades": 3.7}}, "landing_from_above": {"height_A": 3.93, "nearest_neighbours_A": {"S": [3.06, 3.07, 3.07]}, "guest_hirshfeld_moment_muB": 0.0, "guest_bader_charge_e": 0.88, "largest_move_of_a_sheet_atom_A": 0.05, "cell_moment_muB": {"rev-vdW-DF2": 0.0, "r²SCAN+rVV10": 0.44, "RPBE": 0.0}, "work_function_of_the_upper_face_eV": 4.56}, "top_of_the_path": {"height_A": -0.45, "nearest_neighbours_A": {"S": [2.65, 2.68, 2.73, 2.82, 2.83], "Ta": [3.1, 3.32, 3.36, 3.39, 3.61]}, "guest_hirshfeld_moment_muB": 0.0, "guest_bader_charge_e": 0.67, "sheet_bonds_opened": ["S–Ta from 2.48 to 4.76 Å", "S–Ta from 2.48 to 4.42 Å", "S–Ta from 2.48 to 5.80 Å", "S–Ta from 2.47 to 4.80 Å", "S–Ta from 2.48 to 3.97 Å"], "sheet_bonds_made": ["S–Ta from 5.31 to 2.65 Å", "S–Ta from 4.15 to 2.46 Å"], "largest_move_of_a_sheet_atom_A": 2.81, "cell_moment_muB": {"rev-vdW-DF2": 0.0, "r²SCAN+rVV10": 0.14, "RPBE": 0.0}, "work_function_of_the_upper_face_eV": 5.7, "energy_of_bending_the_sheet_alone_eV": 6.32}, "path": {"about": "From above to below, in rev-vdW-DF2, without the finer mesh. Energies count from the landing from above, and the images' include the smearing's entropy.", "steps": [{"minimum_eV": 0.0, "height_A": 3.93, "nearest_neighbours_A": {"S": [3.06, 3.07, 3.07]}}, {"hop": "not climbed, as it looked far lower than the highest"}, {"minimum_eV": 5.31, "height_A": 2.97, "nearest_neighbours_A": {"S": [3.12, 3.13, 3.22], "Ta": [3.95]}}, {"hop": "climbed", "top_eV": 8.07, "images_height_A": [2.97, 3.97, 3.4, 1.24, -0.45, -2.45, -4.17, -3.96, -3.93], "images_eV": [5.33, 5.35, 5.45, 7.35, 8.1, 6.12, 3.58, 0.01, 0.01], "images_cell_moment_muB": [0, 0, 0, 0, 0, 0, 0, 0, 0]}, {"minimum_eV": 0.0, "height_A": -3.93, "nearest_neighbours_A": {"S": [3.06, 3.07, 3.07]}}], "higher_paths_tops_eV": [8.74]}, "structures": {"about": "Cartesian positions in Å, from rev-vdW-DF2, of the guest and of 24 of the sheet's atoms about its way.", "cell": [[13.302, 0.0, 0.0], [-6.651, 11.52, 0.0], [0.0, 0.0, 17.0]], "empty": ["Ta 0.00 1.92 0.00", "S 1.66 0.96 1.57", "S 1.66 0.96 -1.57", "Ta -1.66 4.79 0.00", "S 0.00 3.84 1.57", "S 0.00 3.84 -1.57", "Ta 1.66 -0.96 0.00", "S 3.32 -1.92 1.56", "S 3.32 -1.92 -1.56", "Ta 3.31 1.92 0.00", "Ta 1.65 4.79 0.00", "S 3.32 3.84 1.56", "S 3.32 3.84 -1.56", "S -4.99 0.96 -1.57", "S -3.33 -1.92 1.57", "S -3.33 -1.92 -1.57", "Ta -3.33 1.92 0.00", "S -1.66 0.96 1.57", "S -1.66 0.96 -1.57", "S -3.32 3.84 1.57", "S -3.32 3.84 -1.57", "Ta -1.67 -0.96 0.00", "S 0.00 -1.92 1.57", "S 0.00 -1.92 -1.57"], "landing_from_above": ["K -0.01 0.02 3.92", "Ta 0.01 1.97 -0.02", "S 1.67 0.96 1.54", "S 1.67 0.95 -1.55", "Ta -1.66 4.79 0.00", "S 0.00 3.84 1.59", "S 0.00 3.85 -1.58", "Ta 1.69 -0.98 -0.02", "S 3.32 -1.92 1.58", "S 3.33 -1.93 -1.58", "Ta 3.34 1.96 -0.01", "Ta 1.66 4.78 0.00", "S 3.33 3.85 1.57", "S 3.33 3.86 -1.57", "S -5.00 0.95 -1.56", "S -3.33 -1.92 1.58", "S -3.34 -1.93 -1.58", "Ta -3.35 1.96 -0.01", "S -1.68 0.96 1.54", "S -1.67 0.96 -1.54", "S -3.33 3.85 1.57", "S -3.32 3.86 -1.57", "Ta -1.69 -0.99 -0.02", "S 0.00 -1.93 1.55", "S 0.00 -1.92 -1.56"], "top_of_the_path": ["K -0.46 2.10 -0.34", "Ta 2.24 1.86 1.69", "S 1.59 0.08 2.94", "S 1.91 0.91 -0.48", "Ta -1.97 5.03 -0.77", "S 0.63 3.52 1.84", "S 0.04 4.35 -1.72", "Ta 1.63 -1.18 0.70", "S 3.52 -2.14 1.77", "S 3.08 -1.76 -1.34", "Ta 3.80 2.30 -0.69", "Ta 1.77 4.92 -0.07", "S 3.54 3.92 1.33", "S 3.31 4.22 -1.93", "S -5.22 0.90 -1.72", "S -3.54 -2.02 1.57", "S -3.47 -1.98 -1.51", "Ta -3.54 1.74 -0.24", "S -2.06 0.86 1.64", "S -2.16 0.60 -1.86", "S -3.10 3.80 1.10", "S -3.48 3.71 -1.99", "Ta -1.95 -0.88 0.12", "S -0.34 -2.03 1.80", "S 0.03 -1.67 -1.21"]}, "run_times": ["relaxation with rev-vdW-DF2 in our DFT code (3 atoms): 9 s on 8 vCPUs (AMD EPYC).", "starting structures, relaxed by the learned potential PET-MAD-S 1.6 (48 atoms): 29 s on 4 vCPUs (AMD EPYC).", "rev-vdW-DF2 relaxations in our DFT code, with searches for lower electronic states, 9 runs (48 to 49 atoms): 63 to 179 s each on 16 vCPUs (AMD EPYC, Intel Xeon).", "a search for resting places and paths, by the learned potential PET-MAD-S 1.6 (49 atoms): 758 s on 8 vCPUs (AMD EPYC).", "rev-vdW-DF2 climbing elastic band in our DFT code, with a search for lower electronic states at its top, 2 runs (49 atoms): 418 to 642 s each on 16 vCPUs (AMD EPYC).", "single points in our DFT code, with searches for lower electronic states, by rev-vdW-DF2, r²SCAN+rVV10, RPBE, 4 runs (1 to 49 atoms): 31 to 1,364 s each on 16 vCPUs (AMD EPYC).", "single points in our DFT code, with searches for lower electronic states, by rev-vdW-DF2 (48 atoms): 103 s on 16 vCPUs (AMD EPYC).", "rev-vdW-DF2 relaxation of the solid metal in our DFT code (1 atoms): 12 s on 8 vCPUs (AMD EPYC)."]}